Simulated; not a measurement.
{"series": "the reactions of one bond (at Ge2–Ge106, one of the stack's own Ge–Ge bonds) in a stack of GeO₂ on Ge(001) (model 2), by the reagent", "what_changes": "the reagent", "about": "These values are gathered from the members' own records, and the series may have further members that aren't given here. A pair of members is compared in the methods that have both. The methods disagree on it if two put it in opposite orders, each by more than any stated margin, and it's otherwise too close to tell if one is within that margin. Signs are counted likewise. A percentage is null where the mean size is within the margin. Agreement between methods doesn't show that they're right.", "quantities": [{"quantity": "the barrier from the start, in eV", "methods_and_checks": ["Plane-wave PAW DFT, with waves that fade out about a cutoff of 510 eV and end at 561, the one k-point (¼, ¼, ¼) and 0.01 eV of Gaussian smearing. A learned potential proposed each route, and r²SCAN and HSE06 each relaxed its ends and its elastic band, unless a member's note says otherwise. The other hybrids are single points on HSE06's path, and the other functionals on r²SCAN's. Each member has its own lowest route, so the partner atoms can differ, as well as what the series changes. A route has a start and an end. Each is this route's own local minimum, with the reactants or the products side by side, and their lowest form can lie well under it. Against 10 measured activation energies of H₂'s reaction with dangling bonds and of the H's loss, with zero-point terms, HSE06 was 0.35 eV off on average (16% of their size). That missed our marks, but beat predicting no change between like cases. The others' mean misses were: HISS 0.36 eV (17%), r²SCAN 0.39 eV (18%). At the Si and Ge of a channel, its barriers counted from H₂ in the gas were on average 0.33 eV too low (21%), and its energies to free an H atom 0.48 eV too high (18%). Some of the measured barriers count from H₂ dissolved in the oxide, which could move that first error by 0.1 eV (6%) either way. Those are all in Si, SiGe, SiC or SiO₂, and no other material's, passivant's or step's energy was checked."], "members": [{"member": "H that leaves", "note": "The step is Ge–H–Ge → Ge–Ge + H on a nearby anion, in a cell of charge +1. In r²SCAN another route's end, with the products placed otherwise, lies 0.16 eV under this one's, so the barrier from there is that much higher.", "HSE06": 1.37, "HISS": 1.65, "r²SCAN": 1.3}, {"member": "HF", "note": "The step is Ge–Ge + HF → Ge–F + H–Ge. In HSE06 and r²SCAN an atom over 5 Å away moves by over 0.4 Å between the ends, so the energies may include a change in the stack itself. In r²SCAN another route's end, with the products placed otherwise, lies 0.05 eV under this one's, so the barrier from there is that much higher.", "HSE06": 1.94, "HISS": 2.09, "r²SCAN": 1.83, "r²SCAN+rVV10": 1.83, "RPBE": 1.76}, {"member": "H₂", "note": "The step is Ge–Ge + H₂ → Ge–H + H–Ge.", "HSE06": 2.19, "HISS": 2.44, "r²SCAN": 2.13, "r²SCAN+rVV10": 2.13, "RPBE": 1.98}, {"member": "H₂O", "note": "The step is Ge–Ge + H₂O → Ge–OH + H–Ge. In HSE06 and r²SCAN the step between the relaxed ends differs from its name, as Ge120–O193 also breaks.", "HSE06": 1.85, "HISS": 1.99, "r²SCAN": 1.74, "r²SCAN+rVV10": 1.73, "RPBE": 1.59}], "agreement": {"margin": 0.05, "all methods": {"on_each_member's_sign": {"agree": 4, "disagree": 0}, "on_each_pair's_order": {"agree": 6, "disagree": 0}}, "HISS against HSE06": {"on_each_member's_sign": {"agree": 4, "disagree": 0}, "on_each_pair's_order": {"agree": 6, "disagree": 0}, "mean_difference": 0.205, "mean_absolute_difference_as_percent_of_the_mean_size": 11.2, "mean_absolute_difference_in_changes_between_members_as_percent_of_their_mean_size": 20.4}, "r²SCAN against HSE06": {"on_each_member's_sign": {"agree": 4, "disagree": 0}, "on_each_pair's_order": {"agree": 6, "disagree": 0}, "mean_difference": -0.0875, "mean_absolute_difference_as_percent_of_the_mean_size": 4.8, "mean_absolute_difference_in_changes_between_members_as_percent_of_their_mean_size": 7.5}, "r²SCAN+rVV10 against HSE06": {"on_each_member's_sign": {"agree": 3, "disagree": 0}, "on_each_pair's_order": {"agree": 3, "disagree": 0}, "mean_difference": -0.0967, "mean_absolute_difference_as_percent_of_the_mean_size": 4.8, "mean_absolute_difference_in_changes_between_members_as_percent_of_their_mean_size": 17.6}, "RPBE against HSE06": {"on_each_member's_sign": {"agree": 3, "disagree": 0}, "on_each_pair's_order": {"agree": 3, "disagree": 0}, "mean_difference": -0.217, "mean_absolute_difference_as_percent_of_the_mean_size": 10.9, "mean_absolute_difference_in_changes_between_members_as_percent_of_their_mean_size": 23.5}}}, {"quantity": "the reverse barrier, in eV", "methods_and_checks": ["Plane-wave PAW DFT, with waves that fade out about a cutoff of 510 eV and end at 561, the one k-point (¼, ¼, ¼) and 0.01 eV of Gaussian smearing. A learned potential proposed each route, and r²SCAN and HSE06 each relaxed its ends and its elastic band, unless a member's note says otherwise. The other hybrids are single points on HSE06's path, and the other functionals on r²SCAN's. Each member has its own lowest route, so the partner atoms can differ, as well as what the series changes. A route has a start and an end. Each is this route's own local minimum, with the reactants or the products side by side, and their lowest form can lie well under it. Against 10 measured activation energies of H₂'s reaction with dangling bonds and of the H's loss, with zero-point terms, HSE06 was 0.35 eV off on average (16% of their size). That missed our marks, but beat predicting no change between like cases. The others' mean misses were: HISS 0.36 eV (17%), r²SCAN 0.39 eV (18%). At the Si and Ge of a channel, its barriers counted from H₂ in the gas were on average 0.33 eV too low (21%), and its energies to free an H atom 0.48 eV too high (18%). Some of the measured barriers count from H₂ dissolved in the oxide, which could move that first error by 0.1 eV (6%) either way. Those are all in Si, SiGe, SiC or SiO₂, and no other material's, passivant's or step's energy was checked."], "members": [{"member": "H that leaves", "note": "The step is Ge–H–Ge → Ge–Ge + H on a nearby anion, in a cell of charge +1. In r²SCAN another route's end, with the products placed otherwise, lies 0.16 eV under this one's, so the barrier from there is that much higher.", "HSE06": 2.19, "HISS": 2.46, "r²SCAN": 2.02}, {"member": "HF", "note": "The step is Ge–Ge + HF → Ge–F + H–Ge. In HSE06 and r²SCAN an atom over 5 Å away moves by over 0.4 Å between the ends, so the energies may include a change in the stack itself. In r²SCAN another route's end, with the products placed otherwise, lies 0.05 eV under this one's, so the barrier from there is that much higher.", "HSE06": 1.19, "HISS": 1.31, "r²SCAN": 1.15, "r²SCAN+rVV10": 1.14, "RPBE": 1.05}, {"member": "H₂", "note": "The step is Ge–Ge + H₂ → Ge–H + H–Ge.", "HSE06": 1.69, "HISS": 1.92, "r²SCAN": 1.59, "r²SCAN+rVV10": 1.58, "RPBE": 1.43}, {"member": "H₂O", "note": "The step is Ge–Ge + H₂O → Ge–OH + H–Ge. In HSE06 and r²SCAN the step between the relaxed ends differs from its name, as Ge120–O193 also breaks.", "HSE06": 1.08, "HISS": 1.23, "r²SCAN": 1.0, "r²SCAN+rVV10": 0.98, "RPBE": 0.9}], "agreement": {"margin": 0.05, "all methods": {"on_each_member's_sign": {"agree": 4, "disagree": 0}, "on_each_pair's_order": {"agree": 6, "disagree": 0}}, "HISS against HSE06": {"on_each_member's_sign": {"agree": 4, "disagree": 0}, "on_each_pair's_order": {"agree": 6, "disagree": 0}, "mean_difference": 0.193, "mean_absolute_difference_as_percent_of_the_mean_size": 12.5, "mean_absolute_difference_in_changes_between_members_as_percent_of_their_mean_size": 13.8}, "r²SCAN against HSE06": {"on_each_member's_sign": {"agree": 4, "disagree": 0}, "on_each_pair's_order": {"agree": 6, "disagree": 0}, "mean_difference": -0.0975, "mean_absolute_difference_as_percent_of_the_mean_size": 6.3, "mean_absolute_difference_in_changes_between_members_as_percent_of_their_mean_size": 10.7}, "r²SCAN+rVV10 against HSE06": {"on_each_member's_sign": {"agree": 3, "disagree": 0}, "on_each_pair's_order": {"agree": 3, "disagree": 0}, "mean_difference": -0.0867, "mean_absolute_difference_as_percent_of_the_mean_size": 6.6, "mean_absolute_difference_in_changes_between_members_as_percent_of_their_mean_size": 9.8}, "RPBE against HSE06": {"on_each_member's_sign": {"agree": 3, "disagree": 0}, "on_each_pair's_order": {"agree": 3, "disagree": 0}, "mean_difference": -0.193, "mean_absolute_difference_as_percent_of_the_mean_size": 14.6, "mean_absolute_difference_in_changes_between_members_as_percent_of_their_mean_size": 19.7}}}, {"quantity": "the reaction energy, in eV", "methods_and_checks": ["Plane-wave PAW DFT, with waves that fade out about a cutoff of 510 eV and end at 561, the one k-point (¼, ¼, ¼) and 0.01 eV of Gaussian smearing. A learned potential proposed each route, and r²SCAN and HSE06 each relaxed its ends and its elastic band, unless a member's note says otherwise. The other hybrids are single points on HSE06's path, and the other functionals on r²SCAN's. Each member has its own lowest route, so the partner atoms can differ, as well as what the series changes. A route has a start and an end. Each is this route's own local minimum, with the reactants or the products side by side, and their lowest form can lie well under it. Against 10 measured activation energies of H₂'s reaction with dangling bonds and of the H's loss, with zero-point terms, HSE06 was 0.35 eV off on average (16% of their size). That missed our marks, but beat predicting no change between like cases. The others' mean misses were: HISS 0.36 eV (17%), r²SCAN 0.39 eV (18%). At the Si and Ge of a channel, its barriers counted from H₂ in the gas were on average 0.33 eV too low (21%), and its energies to free an H atom 0.48 eV too high (18%). Some of the measured barriers count from H₂ dissolved in the oxide, which could move that first error by 0.1 eV (6%) either way. Those are all in Si, SiGe, SiC or SiO₂, and no other material's, passivant's or step's energy was checked."], "members": [{"member": "H that leaves", "note": "The step is Ge–H–Ge → Ge–Ge + H on a nearby anion, in a cell of charge +1. In r²SCAN another route's end, with the products placed otherwise, lies 0.16 eV under this one's, so the barrier from there is that much higher.", "HSE06": -0.82, "HISS": -0.81, "r²SCAN": -0.72}, {"member": "HF", "note": "The step is Ge–Ge + HF → Ge–F + H–Ge. In HSE06 and r²SCAN an atom over 5 Å away moves by over 0.4 Å between the ends, so the energies may include a change in the stack itself. In r²SCAN another route's end, with the products placed otherwise, lies 0.05 eV under this one's, so the barrier from there is that much higher.", "HSE06": 0.76, "HISS": 0.78, "r²SCAN": 0.68, "r²SCAN+rVV10": 0.69, "RPBE": 0.71}, {"member": "H₂", "note": "The step is Ge–Ge + H₂ → Ge–H + H–Ge.", "HSE06": 0.5, "HISS": 0.52, "r²SCAN": 0.54, "r²SCAN+rVV10": 0.55, "RPBE": 0.55}, {"member": "H₂O", "note": "The step is Ge–Ge + H₂O → Ge–OH + H–Ge. In HSE06 and r²SCAN the step between the relaxed ends differs from its name, as Ge120–O193 also breaks.", "HSE06": 0.78, "HISS": 0.76, "r²SCAN": 0.74, "r²SCAN+rVV10": 0.75, "RPBE": 0.69}], "agreement": {"margin": 0.05, "all methods": {"on_each_member's_sign": {"agree": 4, "disagree": 0}, "on_each_pair's_order": {"agree": 5, "disagree": 0, "too_close_to_tell": 1}}, "HISS against HSE06": {"on_each_member's_sign": {"agree": 4, "disagree": 0}, "on_each_pair's_order": {"agree": 5, "disagree": 0, "too_close_to_tell": 1}, "mean_difference": 0.0075, "mean_absolute_difference_as_percent_of_the_mean_size": 2.4, "mean_absolute_difference_in_changes_between_members_as_percent_of_their_mean_size": 2.6}, "r²SCAN against HSE06": {"on_each_member's_sign": {"agree": 4, "disagree": 0}, "on_each_pair's_order": {"agree": 5, "disagree": 0, "too_close_to_tell": 1}, "mean_difference": 0.005, "mean_absolute_difference_as_percent_of_the_mean_size": 9.1, "mean_absolute_difference_in_changes_between_members_as_percent_of_their_mean_size": 12.3}, "r²SCAN+rVV10 against HSE06": {"on_each_member's_sign": {"agree": 3, "disagree": 0}, "on_each_pair's_order": {"agree": 2, "disagree": 0, "too_close_to_tell": 1}, "mean_difference": -0.0167, "mean_absolute_difference_as_percent_of_the_mean_size": 7.4, "mean_absolute_difference_in_changes_between_members_as_percent_of_their_mean_size": 42.9}, "RPBE against HSE06": {"on_each_member's_sign": {"agree": 3, "disagree": 0}, "on_each_pair's_order": {"agree": 2, "disagree": 0, "too_close_to_tell": 1}, "mean_difference": -0.03, "mean_absolute_difference_as_percent_of_the_mean_size": 9.3, "mean_absolute_difference_in_changes_between_members_as_percent_of_their_mean_size": 50.0}}}, {"quantity": "the top's height over the separated reactants, with the site neutral, any molecule in the gas and any carrier at the band edge of Ge, in eV", "methods_and_checks": ["Plane-wave PAW DFT, with waves that fade out about a cutoff of 510 eV and end at 561, the one k-point (¼, ¼, ¼) and 0.01 eV of Gaussian smearing. A learned potential proposed each route, and r²SCAN and HSE06 each relaxed its ends and its elastic band, unless a member's note says otherwise. The other hybrids are single points on HSE06's path, and the other functionals on r²SCAN's. Each member has its own lowest route, so the partner atoms can differ, as well as what the series changes. A route has a start and an end. Each is this route's own local minimum, with the reactants or the products side by side, and their lowest form can lie well under it. Against 10 measured activation energies of H₂'s reaction with dangling bonds and of the H's loss, with zero-point terms, HSE06 was 0.35 eV off on average (16% of their size). That missed our marks, but beat predicting no change between like cases. The others' mean misses were: HISS 0.36 eV (17%), r²SCAN 0.39 eV (18%). At the Si and Ge of a channel, its barriers counted from H₂ in the gas were on average 0.33 eV too low (21%), and its energies to free an H atom 0.48 eV too high (18%). Some of the measured barriers count from H₂ dissolved in the oxide, which could move that first error by 0.1 eV (6%) either way. Those are all in Si, SiGe, SiC or SiO₂, and no other material's, passivant's or step's energy was checked."], "members": [{"member": "HF", "note": "The step is Ge–Ge + HF → Ge–F + H–Ge. In HSE06 and r²SCAN an atom over 5 Å away moves by over 0.4 Å between the ends, so the energies may include a change in the stack itself. In r²SCAN another route's end, with the products placed otherwise, lies 0.05 eV under this one's, so the barrier from there is that much higher.", "HSE06": 1.86, "HISS": 1.95, "r²SCAN": 1.49, "r²SCAN+rVV10": 1.32, "RPBE": 2.09}, {"member": "H₂", "note": "The step is Ge–Ge + H₂ → Ge–H + H–Ge.", "HSE06": 2.56, "HISS": 2.74, "r²SCAN": 2.41, "r²SCAN+rVV10": 2.31, "RPBE": 2.65}, {"member": "H₂O", "note": "The step is Ge–Ge + H₂O → Ge–OH + H–Ge. In HSE06 and r²SCAN the step between the relaxed ends differs from its name, as Ge120–O193 also breaks.", "HSE06": 1.89, "HISS": 2.02, "r²SCAN": 1.51, "r²SCAN+rVV10": 1.27, "RPBE": 2.12}], "agreement": {"margin": 0.05, "all methods": {"on_each_member's_sign": {"agree": 3, "disagree": 0}, "on_each_pair's_order": {"agree": 2, "disagree": 0, "too_close_to_tell": 1}}, "HISS against HSE06": {"on_each_member's_sign": {"agree": 3, "disagree": 0}, "on_each_pair's_order": {"agree": 2, "disagree": 0, "too_close_to_tell": 1}, "mean_difference": 0.133, "mean_absolute_difference_as_percent_of_the_mean_size": 6.3, "mean_absolute_difference_in_changes_between_members_as_percent_of_their_mean_size": 12.9}, "r²SCAN against HSE06": {"on_each_member's_sign": {"agree": 3, "disagree": 0}, "on_each_pair's_order": {"agree": 2, "disagree": 0, "too_close_to_tell": 1}, "mean_difference": -0.3, "mean_absolute_difference_as_percent_of_the_mean_size": 14.3, "mean_absolute_difference_in_changes_between_members_as_percent_of_their_mean_size": 32.9}, "r²SCAN+rVV10 against HSE06": {"on_each_member's_sign": {"agree": 3, "disagree": 0}, "on_each_pair's_order": {"agree": 2, "disagree": 0, "too_close_to_tell": 1}, "mean_difference": -0.47, "mean_absolute_difference_as_percent_of_the_mean_size": 22.3, "mean_absolute_difference_in_changes_between_members_as_percent_of_their_mean_size": 52.9}, "RPBE against HSE06": {"on_each_member's_sign": {"agree": 3, "disagree": 0}, "on_each_pair's_order": {"agree": 2, "disagree": 0, "too_close_to_tell": 1}, "mean_difference": 0.183, "mean_absolute_difference_as_percent_of_the_mean_size": 8.7, "mean_absolute_difference_in_changes_between_members_as_percent_of_their_mean_size": 20.0}}}]}